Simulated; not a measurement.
{"formula": "Rb3UTe4", "space_group": "P2/c", "property": "effective masses", "method": {"name": "r²SCAN+rVV10 without spin–orbit coupling or phonons, as the bare bands' conductivity masses, averaged over each edge's carriers at 300 K", "program": "The DFT code and BoltzTraP2 26.3.1"}, "notes": ["A carrier's mass is the harmonic mean over directions.", "The distance to the next band is the least at one k-point, among the states within 0.1 eV of the edge.", "The moments are held in their order, which a real crystal may have lost at 300 K. Another order, even of nearly the same energy, can halve or double a heavy mass.", "Values are capped at 50 mₑ. A heavier mass is only rough, and the interpolation's noise can make it far too light.", "In reality an actinide's 5f bands are much changed by spin–orbit coupling and by correlation, which are left out, so the figures for any edge that is made of them are only a rough guide.", "The remaining notes are on the crystal's structure and ground state.", "A partly filled 5f shell has several states in r²SCAN, and a calculation can end in one that is up to 0.1 eV per atom above the lowest, with another gap and another ranking of the magnetic orders.", "The ground state's moments on uranium are the spins alone, without the orbital moments that spin–orbit coupling brings. The real moments on uranium, and their order, may be quite different, or they may vanish.", "With moments on an open 5f shell, the gap in r²SCAN+rVV10 was typically one to two thirds of HSE06's in our tests, both without spin–orbit coupling, which may narrow them.", "r²SCAN+rVV10 can choose the wrong magnetic order, or give one to a crystal that really has none."], "caution": "Some of these results are doubtful; see the notes after them.", "values": {"electron_mass_mₑ": 9.2, "electron_masses_by_direction_mₑ": {"along c": 3.5, "along b": 33, "normal to the bc plane": "over 50"}, "electron_density_of_states_mass_mₑ": 8.3, "effective_density_of_conduction_states_at_300_K_per_cm3": 6e+20, "distance_to_the_next_conduction_band_of_its_spin_eV": 0.0, "hole_mass_mₑ": 10, "hole_masses_by_direction_mₑ": {"at 8° from the normal to the bc plane": 8.9, "along b": 9.0, "at 8° from c": 13}, "hole_density_of_states_mass_mₑ": 8.4, "effective_density_of_valence_states_at_300_K_per_cm3": 6.1e+20, "distance_to_the_next_valence_band_of_its_spin_eV": 0.0}, "structure": {"cell": {"a": 8.9, "b": 9.986, "c": 8.038, "beta": 109.46}, "sites": [["Rb", "2e", 0, 0.1096, 0.25], ["Rb", "2e", 0, 0.6064, 0.25], ["Rb", "2f", 0.5, 0.3891, 0.25], ["U", "2f", 0.5, 0.8806, 0.25], ["Te", "4g", 0.2789, 0.3235, 0.5411], ["Te", "4g", 0.3097, 0.1019, 0.002]], "relaxed_in": "r²SCAN+rVV10", "starting_structure": "a calculated one from the Alexandria database"}, "ground_state": {"method": "r²SCAN+rVV10", "program": "dft", "energy_above_hull_meV_per_atom": 31, "magnetic_order": "antiferromagnetic"}, "notes_on_the_results": {"notes": ["Electrons: 3.55 mₑ along c, 32.6 along b and 65 normal to the bc plane, with a harmonic mean of 9.16. Their density-of-states mass, with all bands and valleys, is 8.32 mₑ. At the edge's own wavevector, the next band of its spin lies 0.02 eV higher. Among the states within 0.1 eV of the edge, that vertical distance falls to zero.", "The magnetic cell is twice as large as the crystal's primitive cell. That folds the bands, so the next band can be the same one, brought from another wavevector.", "The remaining notes are on the crystal's structure and ground state.", "The ground state's band edges weren't searched for again with spin–orbit coupling, so its gap with that may be too wide."], "on_the_method": {"known_error": "We have no test on magnets or on bands as narrow as its electrons' and holes', whose masses depend strongly on the functional, and whose real carriers often hop as small polarons."}}, "run_times": {"this_property": ["r²SCAN+rVV10 single point with band energies, 6 runs (32 atoms, 36 k-points, spin-polarised): from 26 s (bands at 1 k-point) to 5.8 min (bands at 320 k-points) on 16 vCPUs (AMD EPYC), summing to 17 min.", "BoltzTraP2, band interpolation and Boltzmann transport (32 atoms, 40 bands, 218 irreducible k-points): 7 s on 4 vCPUs (AMD EPYC).", "Together these used 4.6 vCPU-hours."]}}